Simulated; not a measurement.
{"formula": "Mg3Al14O24", "space_group": "Cm", "property": "self-trapping of a carrier as a small polaron", "of": {"carrier": "electron"}, "method": {"name": "r²SCAN supercell at one k-point, searched from several distortions in PBEsol, with the carrier's self-interaction avoided by taking its energy from an orbital of the distorted, neutral cell and its forces from a run with a twentieth of it, and corrected for the cell's size", "program": "VASP 6.6.1, with our DFT code for the permittivities, and pydefect 0.10.1 for the correction", "known_error": "In 34 cases in oxides and halides, of which only three were free holes, it agreed with measurement on whether a carrier traps itself."}, "notes": ["The supercell has 82 atoms, and its images lie 9.7 Å apart. In that cell, at one mean-value k-point, away from Γ, VASP relaxed four starting distortions with PBEsol, and then with r²SCAN the lowest that stayed localised. In r²SCAN, at that k-point, the undistorted cell's lowest empty orbital is 64% on O, 31% on Al and 5% on Mg, counting only what lies within spheres about the atoms, which would miss much of it if it is s-like. The electron's level is the energy of the lowest empty orbital of the distorted, neutral cell.", "The remaining notes are on the crystal's structure and ground state.", "The gap in r²SCAN is typically 20 to 30% too narrow, by our tests."], "caution": "Some of these results are doubtful; see the notes after them.", "structure": {"cell": {"a": 18.573, "b": 5.679, "c": 8.019, "beta": 114.62}, "sites": [["Mg", "2a", 0, 0, 0], ["Mg", "2a", 0.1724, 0, 0.4174], ["Mg", "2a", 0.5067, 0, 0.755], ["Al", "2a", 0.0913, 0, 0.7106], ["Al", "2a", 0.3333, 0, 0.3383], ["Al", "2a", 0.4166, 0, 0.0467], ["Al", "2a", 0.588, 0, 0.2076], ["Al", "2a", 0.668, 0, 0.672], ["Al", "2a", 0.752, 0, 0.3736], ["Al", "2a", 0.8396, 0, 0.0851], ["Al", "2a", 0.9195, 0, 0.5448], ["Al", "4b", 0.004, 0.2481, 0.3804], ["Al", "4b", 0.1732, 0.2453, 0.0374], ["Al", "4b", 0.3337, 0.242, 0.7231], ["O", "2a", 0.0773, 0, 0.462], ["O", "2a", 0.0963, 0, 0.953], ["O", "2a", 0.2467, 0, 0.1356], ["O", "2a", 0.2669, 0, 0.6333], ["O", "2a", 0.4134, 0, 0.8079], ["O", "2a", 0.4235, 0, 0.2989], ["O", "2a", 0.5816, 0, 0.4526], ["O", "2a", 0.5979, 0, 0.9872], ["O", "2a", 0.7517, 0, 0.1263], ["O", "2a", 0.7557, 0, 0.6238], ["O", "2a", 0.9064, 0, 0.7604], ["O", "2a", 0.9242, 0, 0.3048], ["O", "4b", 0.0005, 0.2216, 0.608], ["O", "4b", 0.0052, 0.2798, 0.151], ["O", "4b", 0.1614, 0.2519, 0.7937], ["O", "4b", 0.1711, 0.2807, 0.279], ["O", "4b", 0.3358, 0.2706, 0.4615], ["O", "4b", 0.3471, 0.2528, 0.9654]], "relaxed_in": "r²SCAN", "starting_structure": "a calculated one from the Materials Project"}, "values": {"trapping_energy_eV": null}, "ground_state": {"method": "r²SCAN", "program": "our DFT code", "energy_above_hull_meV_per_atom": 21, "magnetic_order": "none"}, "notes_on_the_results": {"notes": ["The numbers below aren't settled, and the electron may not be trapped at all, since it is spread over many atoms, and bound only by the correction for the cell's size.", "The electron may trap itself, but gains only 0.11 eV over a free one at the conduction-band bottom, which is within this method's error. Its level lies 2.90 eV below that edge, and the distortion costs 2.79 eV of that. But little of this electron lies on any one atom. Beside defects, such electrons came out up to 1 eV deeper than in HSE06, so it may really be free.", "16% of its orbital is on one Al, with 13% on another Al and 58% in all on six O nearby. The first Al's 4 bonds to O, of 1.75 to 1.82 Å, lengthen by between 0.02 and 0.26 Å. The Al moves 0.34 Å relative to those neighbours. Of the atoms that hold it, two Al close from 3.51 to 2.91 Å.", "These energies already include pydefect's correction for the cell's small size, mostly for the ions' polarisation beyond it. It lowers the electron's energy by 0.53 eV and deepens its level by 1.01 eV, but those parts depend on the supercell, and only the totals belong to the crystal. The correction uses a high-frequency permittivity of 2.9, and a static permittivity of 8.1 to 8.6 by axis.", "A lower state may have been missed, since the starting structures covered three of the eleven sites of Al.", "Hopping barrier: not settled, since the carrier's equivalent sites lie too far apart for this cell."]}, "run_times": {"this_property": ["Our DFT code, r²SCAN single point (41 atoms, 24 k-points): 41 s on 4 vCPUs (Intel Xeon).", "Our DFT code, r²SCAN DFPT Γ-point phonons, permittivity and Born charges with their ground state (41 atoms, 24 k-points, further k-points of its own for the field's response): 1.9 min on 16 vCPUs (AMD EPYC).", "pydefect, finite-size charge corrections, 2 runs: 3 s each on 4 vCPUs (AMD EPYC)."]}}